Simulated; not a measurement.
{"formula": "Y5Pb3", "space_group": "P6_3/mcm", "property": "magnetic order and moments", "units": {"net spin moment": "μB per formula unit"}, "notes": ["A ground state's magnetic order is among collinear orders.", "A ground state's net spin moment is of the spins alone.", "A hybrid's magnetic order is among a few collinear orders from r²SCAN's search.", "The starting structure is a calculated one from the Materials Project, with 16 atoms in the primitive cell.", "Each ground state has the lowest of a few collinear magnetic orders, which needn't be the real crystal's.", "A method without structure_from relaxed the crystal itself. Its time sums all of its runs on this crystal, with any search of magnetic orders. A method with structure_from starts from that ground state, whose runs its time leaves out, and so does one with relaxed_again_from, which then relaxes the crystal by its own method. Runs on elements and free atoms, which many crystals share, are mostly left out too. Machines differ, so like runs' times can differ severalfold. K-points are counted before symmetry."], "calculated": {"the local density approximation": [{"method": "LDA", "program": "our DFT code", "values": {"magnetic order": "none", "net spin moment": 0.0}, "vCPU_hours": 0.39, "longest_run": "Our DFT code, LDA single point (16 atoms, 96 k-points, spin-polarised, light settings): 26 s on 4 vCPUs (AMD EPYC)"}], "GGAs": [{"method": "BLYP", "program": "our DFT code", "values": {"magnetic order": "none", "net spin moment": 0.0}, "vCPU_hours": 0.53, "longest_run": "Our DFT code, BLYP single point (16 atoms, 96 k-points, spin-polarised, light settings): 36 s on 4 vCPUs (AMD EPYC)"}, {"method": "PBE", "program": "VASP 6.6.1", "values": {"magnetic order": "none", "net spin moment": 0.0}}, {"method": "PBE", "program": "our DFT code", "values": {"magnetic order": "none", "net spin moment": 0.0}, "vCPU_hours": 0.46, "longest_run": "Our DFT code, PBE single point (16 atoms, 288 k-points): 32 s on 4 vCPUs (AMD EPYC)"}, {"method": "PBEsol", "program": "our DFT code", "values": {"magnetic order": "none", "net spin moment": 0.0}, "vCPU_hours": 0.5, "longest_run": "Our DFT code, PBEsol single point (16 atoms, 96 k-points, spin-polarised, light settings): 34 s on 4 vCPUs (AMD EPYC)"}, {"method": "PBEsol", "program": "VASP 6.6.1", "values": {"magnetic order": "none", "net spin moment": 0.0}}, {"method": "revPBE", "program": "our DFT code", "values": {"magnetic order": "none", "net spin moment": 0.0}, "vCPU_hours": 0.49, "longest_run": "Our DFT code, revPBE single point (16 atoms, 96 k-points, spin-polarised, light settings): 34 s on 4 vCPUs (AMD EPYC)"}, {"method": "RPBE", "program": "our DFT code", "values": {"magnetic order": "none", "net spin moment": 0.0}, "vCPU_hours": 0.54, "longest_run": "Our DFT code, RPBE single point (16 atoms, 96 k-points, spin-polarised, light settings): 36 s on 4 vCPUs (AMD EPYC)"}], "GGAs with dispersion forces": [{"method": "BEEF-vdW", "program": "VASP 6.6.1", "values": {"magnetic order": "none", "net spin moment": 0.0}}, {"method": "optB86b-vdW", "program": "VASP 6.6.1", "values": {"magnetic order": "none", "net spin moment": 0.0}}, {"method": "PBE+D3", "program": "our DFT code", "values": {"magnetic order": "none", "net spin moment": 0.0}, "vCPU_hours": 0.47, "longest_run": "Our DFT code, PBE+D3 single point (16 atoms, 96 k-points, spin-polarised, light settings): 30 s on 4 vCPUs (AMD EPYC)"}, {"method": "rev-vdW-DF2", "program": "VASP 6.6.1", "values": {"magnetic order": "none", "net spin moment": 0.0}}, {"method": "revPBE+D3", "program": "our DFT code", "values": {"magnetic order": "none", "net spin moment": 0.0}, "vCPU_hours": 0.47, "longest_run": "Our DFT code, revPBE+D3 single point (16 atoms, 288 k-points): 32 s on 4 vCPUs (AMD EPYC)"}, {"method": "rVV10", "program": "VASP 6.6.1", "values": {"magnetic order": "none", "net spin moment": 0.0}}, {"method": "vdW-DF-cx", "program": "VASP 6.6.1", "values": {"magnetic order": "none", "net spin moment": 0.0}}, {"method": "vdW-DF2", "program": "VASP 6.6.1", "values": {"magnetic order": "none", "net spin moment": 0.0}}, {"method": "vdW-DF3-opt2", "program": "VASP 6.6.1", "values": {"magnetic order": "none", "net spin moment": 0.0}}], "meta-GGAs": [{"method": "LAK", "program": "VASP 6.6.1", "values": {"magnetic order": "none", "net spin moment": 0.0}}, {"method": "MS2", "program": "VASP 6.6.1", "values": {"magnetic order": "none", "net spin moment": 0.0}}, {"method": "revTPSS", "program": "VASP 6.6.1", "values": {"magnetic order": "none", "net spin moment": 0.0}}, {"method": "r²SCAN", "program": "our DFT code", "qualified_as": {"magnetic order": "undecided"}, "values": {"magnetic order": "ferromagnetic", "net spin moment": 0.4}, "vCPU_hours": 1.9, "longest_run": "Our DFT code, r²SCAN single point (16 atoms, 96 k-points, spin-polarised, light settings): 3.4 min on 4 vCPUs (Intel Xeon)"}, {"method": "r²SCAN", "program": "VASP 6.6.1", "qualified_as": {"magnetic order": "undecided"}, "values": {"magnetic order": "ferromagnetic", "net spin moment": 0.42}}, {"method": "r²SCAN", "program": "ABINIT 10.8.3", "qualified_as": {"magnetic order": "undecided"}, "values": {"magnetic order": "ferromagnetic", "net spin moment": 0.42}}, {"method": "r²SCAN+D3", "program": "our DFT code", "qualified_as": {"magnetic order": "undecided"}, "values": {"magnetic order": "ferromagnetic", "net spin moment": 0.27}, "vCPU_hours": 1.7, "longest_run": "Our DFT code, r²SCAN+D3 single point (32 atoms, 48 k-points, spin-polarised, light settings): 2.5 min on 16 vCPUs (AMD EPYC)"}, {"method": "r²SCAN+D4", "program": "our DFT code", "qualified_as": {"magnetic order": "undecided"}, "values": {"magnetic order": "ferromagnetic", "net spin moment": 0.35}, "vCPU_hours": 1.3, "longest_run": "Our DFT code, r²SCAN+D4 single point (16 atoms, 96 k-points, spin-polarised, light settings): 1.7 min on 4 vCPUs (AMD EPYC)"}, {"method": "r²SCAN+rVV10", "program": "our DFT code", "qualified_as": {"magnetic order": "undecided"}, "values": {"magnetic order": "ferromagnetic", "net spin moment": 0.32}, "vCPU_hours": 1.7, "longest_run": "Our DFT code, r²SCAN+rVV10 single point (32 atoms, 48 k-points, spin-polarised, light settings): 69 s on 16 vCPUs (AMD EPYC)"}, {"method": "SCAN", "program": "VASP 6.6.1", "values": {"magnetic order": "none", "net spin moment": 0.0}}], "hybrid functionals": [{"method": "B3LYP", "program": "our DFT code", "values": {"magnetic order": "none", "net spin moment": 0.0}, "vCPU_hours": 7.1, "longest_run": "Our DFT code, B3LYP single point (16 atoms, 36 k-points, spin-polarised): 6.9 min on 16 vCPUs (AMD EPYC)"}, {"method": "HSE06", "program": "our DFT code", "values": {"magnetic order": "none", "net spin moment": 0.0}, "vCPU_hours": 5.3, "longest_run": "Our DFT code, HSE06 relaxation (16 atoms, 36 k-points, 4 steps): 4.5 min on 16 vCPUs (AMD EPYC)"}, {"method": "HSE06", "program": "VASP 6.6.1", "values": {"magnetic order": "none", "net spin moment": 0.0}}, {"method": "HSE06+D3", "program": "our DFT code", "values": {"magnetic order": "none", "net spin moment": 0.0}, "vCPU_hours": 8.3, "longest_run": "Our DFT code, HSE06+D3 relaxation (16 atoms, 36 k-points, 5 steps): 8.8 min on 16 vCPUs (Intel Xeon)"}, {"method": "HSEsol", "program": "our DFT code", "values": {"magnetic order": "none", "net spin moment": 0.0}, "vCPU_hours": 5.8, "longest_run": "Our DFT code, HSEsol relaxation (16 atoms, 36 k-points, 5 steps): 6.1 min on 16 vCPUs (AMD EPYC)"}, {"method": "PBE0", "program": "our DFT code", "values": {"magnetic order": "none", "net spin moment": 0.0}, "vCPU_hours": 8.9, "longest_run": "Our DFT code, PBE0 single point (16 atoms, 36 k-points, spin-polarised): 14 min on 16 vCPUs (Intel Xeon)"}, {"method": "r²SCAN0", "program": "our DFT code", "values": {"magnetic order": "none", "net spin moment": 0.0}, "vCPU_hours": 7.2, "longest_run": "Our DFT code, r²SCAN0 single point (16 atoms, 36 k-points, spin-polarised): 7.5 min on 16 vCPUs (AMD EPYC)"}, {"method": "r²SCANh", "program": "our DFT code", "values": {"magnetic order": "none", "net spin moment": 0.0}, "vCPU_hours": 8.3, "longest_run": "Our DFT code, r²SCANh relaxation (16 atoms, 36 k-points, 4 steps): 8.9 min on 16 vCPUs (Intel Xeon)"}]}, "without_a_value": [{"methods": ["AM05 in VASP"], "why": "Our set-up doesn't run it."}, {"methods": ["optB88-vdW in VASP"], "why": "Our set-up doesn't run it."}, {"methods": ["r²SCAN-L in VASP"], "why": "Our set-up doesn't run it."}, {"methods": ["OFR2 in VASP"], "why": "Our set-up doesn't run it."}]}